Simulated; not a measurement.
{"formula": "NiC4O4·4H2O", "space_group": "C2/c", "property": "dielectric response", "method": {"name": "r²SCAN+U+rVV10 (U = 2.4 eV on Ni) finite displacements for the vibrations and the Born charges, by forces and Berry phases, and HSE06 perturbation theory for the electronic permittivity, at 0 K, in its magnetic order", "program": "dft", "known_error": "In our tests of this method on magnetic insulators in which HSE06 gave a value, most of them with a U, the electronic permittivity was typically 5% from the measured one (12 crystals, whose mean errors reached 10%), and the static one typically 7% (15, many measured at room temperature, whose mean errors reached 21%), but no tested crystal was molecular or hydrogen-bonded or was made of layers or chains."}, "notes": ["Perturbation theory here doesn't take r²SCAN with spin, so the electronic permittivity is HSE06's, on the same structure.", "Harmonic stretches of bonds to H lie several per cent above the real ones.", "Any group that turns in the real crystal, and would add to the static permittivity, is held here in one orientation.", "The indices and the reflectance, at normal incidence, hold well below the gap and above the vibrations, and the polarisability is by Clausius and Mossotti's relation. A single permittivity is a mean over directions, and the single index and the reflectance follow from the mean electronic permittivity. The principal indices are listed lowest first, and the birefringence is their spread.", "Tensors have x along a and y in the plane of a and b, and a Born tensor is that of the atom at its site's listed position, with a row for each direction of the field. An element's sites are numbered in the structure's order.", "The listed frequencies are harmonic, at Γ and transverse, with each degenerate set given once. Stability away from Γ wasn't calculated.", "The remaining notes are on the crystal's structure and ground state.", "In our tests on oxides of divalent Mn or Ni, the gap in r²SCAN with a U was mostly too narrow, by up to 1.8 eV.", "r²SCAN+U+rVV10 can choose the wrong magnetic order, or give one to a crystal that really has none."], "caution": "The crystal's structure or ground state is in some doubt; see the notes after the results.", "structure": {"cell": {"a": 8.693, "b": 13.301, "c": 6.556, "beta": 98.76}, "sites": [["Ni", "4c", 0.25, 0.25, 0], ["H", "8f", 0.0992, 0.2491, 0.616], ["H", "8f", 0.138, 0.1273, 0.2426], ["H", "8f", 0.1477, 0.0664, 0.0445], ["H", "8f", 0.2054, 0.1525, 0.6265], ["C", "8f", 0.0259, 0.4242, 0.9954], ["C", "8f", 0.1169, 0.4824, 0.5043], ["O", "8f", 0.0513, 0.3318, 0.9892], ["O", "8f", 0.1182, 0.133, 0.0932], ["O", "8f", 0.1888, 0.2156, 0.6962], ["O", "8f", 0.2572, 0.4598, 0.508]], "relaxed_in": "r²SCAN+U+rVV10 (U = 2.4 eV on Ni)", "starting_structure": "a measured one from the Crystallography Open Database"}, "values": {"static_permittivity": 5.31, "electronic_permittivity": 2.64, "ionic_permittivity": 2.67, "refractive_index": 1.62, "principal_refractive_indices": [1.467, 1.659, 1.736], "birefringence": 0.269, "reflectance_below_the_gap": 0.057, "electronic_polarisability_Å3_per_formula_unit": 15.8, "static_permittivity_tensor": [[6.77, 0, 0], [0, 5.65, 0], [0, 0, 3.51]], "electronic_permittivity_tensor": [[2.75, 0, -0.02], [0, 3.01, 0], [-0.02, 0, 2.15]], "born_charges_e": [{"site": "Ni", "mean": 2.06, "tensor": [[1.81, -0.45, -0.03], [-0.72, 2.41, -0.15], [-0.01, -0.06, 1.95]]}, {"site": "H1", "mean": 0.68, "tensor": [[0.71, -0.28, 0.2], [-0.55, 0.88, -0.31], [0.23, -0.26, 0.44]]}, {"site": "H2", "mean": 0.52, "tensor": [[0.56, -0.15, 0.11], [-0.09, 0.41, -0.13], [0.02, -0.04, 0.58]]}, {"site": "H3", "mean": 0.65, "tensor": [[0.73, -0.62, -0.15], [-0.34, 0.87, 0.25], [-0.08, 0.21, 0.36]]}, {"site": "H4", "mean": 0.66, "tensor": [[0.55, -0.55, -0.27], [-0.29, 0.97, 0.32], [-0.17, 0.3, 0.45]]}, {"site": "C1", "mean": 0.85, "tensor": [[-0.63, -0.97, -0.05], [-0.71, 3.02, 0.07], [-0.06, 0.24, 0.16]]}, {"site": "C2", "mean": 0.72, "tensor": [[2.67, -0.88, 0.06], [-0.89, -0.64, 0.01], [-0.03, 0.1, 0.14]]}, {"site": "O1", "mean": -1.48, "tensor": [[-0.88, 0.7, -0.07], [0.52, -3.04, -0.17], [-0.07, -0.28, -0.51]]}, {"site": "O2", "mean": -1.02, "tensor": [[-1.09, 0.28, 0.11], [0.05, -1.19, 0.02], [0.13, -0.02, -0.79]]}, {"site": "O3", "mean": -1.14, "tensor": [[-0.95, 0.47, 0.02], [0.51, -1.35, -0.01], [-0.05, -0.1, -1.11]]}, {"site": "O4", "mean": -1.47, "tensor": [[-2.56, 0.49, 0.06], [0.49, -1.14, 0], [0.08, 0, -0.7]]}], "infrared_active_frequencies_cm-1": [62, 71, 93, 102, 114, 135, 157, 158, 169, 169, 173, 205, 206, 218, 234, 241, 254, 255, 266, 271, 296, 340, 347, 384, 410, 419, 422, 425, 446, 459, 502, 546, 614, 627, 686, 695, 756, 780, 795, 798, 803, 904, 905, 1102, 1104, 1121, 1122, 1504, 1520, 1535, 1555, 1648, 1662, 1667, 1675, 3261, 3276, 3435, 3439, 3474, 3474, 3670, 3674], "permittivity_that_each_adds": [0.02, 0.55, 0.03, 0.03, 0.1, 0.0, 0.0, 0.01, 0.02, 0.05, 0.04, 0.01, 0.06, 0.02, 0.12, 0.12, 0.01, 0.02, 0.28, 0.03, 0.0, 0.12, 0.02, 0.05, 0.0, 0.04, 0.03, 0.03, 0.03, 0.0, 0.01, 0.15, 0.0, 0.03, 0.11, 0.09, 0.0, 0.0, 0.0, 0.0, 0.01, 0.09, 0.01, 0.0, 0.0, 0.0, 0.0, 0.0, 0.01, 0.08, 0.11, 0.0, 0.0, 0.01, 0.0, 0.01, 0.02, 0.01, 0.0, 0.02, 0.03, 0.0, 0.0], "other_optical_frequencies_cm-1": [80, 99, 108, 118, 123, 139, 168, 176, 188, 200, 222, 236, 245, 267, 314, 319, 360, 379, 392, 422, 426, 509, 565, 585, 623, 635, 644, 656, 658, 666, 668, 695, 700, 738, 746, 756, 781, 786, 863, 865, 950, 971, 1123, 1124, 1611, 1611, 1646, 1660, 1670, 1674, 1804, 1838, 3269, 3276, 3452, 3471, 3475, 3484, 3668, 3684], "highest_polar_longitudinal_frequency_cm-1": 3687}, "ground_state": {"method": "r²SCAN+U+rVV10", "program": "dft", "energy_above_hull_meV_per_atom": 147, "magnetic_order": "antiferromagnetic", "kind_of_order_is_decided_in_this_method": false}, "notes_on_the_results": {"notes": ["Of the 2.67 that the ions add to the mean permittivity, 0.55 comes from the vibration at 71 cm⁻¹ (kinetic energy 57% O, 22% Ni and 15% C) and 0.28 from that at 266 cm⁻¹ (68% O and 18% C). The polar vibrations' mean frequency, weighted by what each adds and taken over inverse squares, is 136 cm⁻¹.", "The lowest optical vibration's kinetic energy is 52% O, 30% Ni and 16% C, and the highest one's 94% H.", "The structure's symmetry forbids piezoelectricity.", "For comparison, the crystal was relaxed again and calculated wholly in PBEsol, with a U of 6.2 eV on Ni, without dispersion forces. Its volume there is 6.0% larger. Its gap on the k-mesh is then 2.62 eV. That gives a mean electronic permittivity of 2.70 and a static one of 4.83, with the lowest vibration at 58 cm⁻¹. That relaxation, and any run in PBEsol with phonons or Berry phases, count in this record's times, but not in its values.", "The remaining notes are on the crystal's structure and ground state.", "The magnetic order is undecided, since the lowest states are too close to rank with confidence."]}, "run_times": {"this_property": ["r²SCAN+U+rVV10 finite-difference Γ-point phonons with their ground state (42 atoms, 36 k-points, spin-polarised): 51 min on 16 vCPUs (Intel Xeon).", "r²SCAN+U+rVV10 single point with Berry-phase polarisation, 64 runs (42 atoms, 80 k-points, spin-polarised): 35 s to 1.7 min each on 16 vCPUs (Intel Xeon), summing to 64 min.", "HSE06 single point (42 atoms, 12 k-points, spin-polarised): 55 s on 16 vCPUs (Intel Xeon).", "HSE06 DFPT permittivity and Born charges with their ground state (42 atoms, 12 k-points, further k-points of its own for the field's response, spin-polarised): 11 min on 32 vCPUs (Intel Xeon).", "PBEsol+U single point (42 atoms, 24 k-points, spin-polarised): 9 s on 16 vCPUs (Intel Xeon).", "PBEsol+U relaxation, 3 runs (42 atoms, spin-polarised): from 13 s (24 k-points, 2 steps) to 45 s (24 k-points, 13 steps) on 16 vCPUs (Intel Xeon), summing to 98 s.", "PBEsol+U single point with band energies, 3 runs (42 atoms, 96 k-points, spin-polarised): from 37 s (bands at 34 k-points) to 72 s (bands at 110 k-points) on 16 vCPUs (Intel Xeon), summing to 2.9 min.", "PBEsol+U DFPT Γ-point phonons, permittivity and Born charges with their ground state (42 atoms, 48 k-points, further k-points of its own for the field's response, spin-polarised): 7.4 min on 16 vCPUs (Intel Xeon).", "Together these used 40 vCPU-hours."]}}